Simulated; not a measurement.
{"formula": "Mg7In3", "space_group": "C2/m", "property": "relaxed structure and formation energy", "method": {"name": "r²SCAN", "program": "dft", "known_error": "On alloys and other crystals with few anions or none in our tests, it missed measured formation enthalpies by 0.05 eV per atom and volumes by 1.5% on average. Its competing phases and elements may have used any of our builds. Put on one zero, their energies agreed within 0.13 meV per atom in nine of ten, but about one magnetic run in fifty ended in another state."}, "notes": ["A learned potential took the relaxation's first steps, and DFT finished it. No distortion of lower symmetry was looked for, except any that an order of spins or orbitals brings, so the crystal may be unstable against one.", "The hull is built from a list of measured and predicted phases of these elements, in the same method. Most of those were relaxed by a learned potential and then loosely by DFT, which in a few left the potential's cell as it was.", "The states at the Fermi level are averaged over about 0.1 eV.", "A label such as Mg1 counts that element's sites, in the structure's order.", "The formation energy is relative to hcp Mg and tetragonal In.", "Our list of phases has no other structure of this formula, so none was compared."], "values": {"formation_energy_eV_per_atom": -0.113, "energy_above_hull_meV_per_atom": 9, "cohesive_energy_eV_per_atom": 2.03, "band_gap_eV": 0.0, "states_at_fermi_level_per_eV_per_atom": 0.38, "unenhanced_sommerfeld_coefficient_mJ_per_K2_per_mol_of_atoms": 0.9, "density_g_per_cm3": 3.82, "volume_Å3_per_atom": 22.36, "magnetic_order": "none", "dimensions_of_bonding": 3, "is_polar": false, "nearest_neighbours_Å": {"Mg–In": 3.08, "Mg–Mg": 3.13}, "neighbours": {"Mg1": "4 In (2 at 3.11 and 2 at 3.16 Å) and 8 Mg (4 at 3.16 and 4 at 3.18 Å) [cuboctahedron]", "Mg2": "5 In at 3.08 to 3.21 Å and 7 Mg (2 at 3.17, 3 at 3.19 and 2 at 3.23 Å) [cuboctahedron]", "Mg3": "7 Mg at 3.13 to 3.18 Å and 5 In (1 at 3.13, 2 at 3.14 and 2 at 3.22 Å) [cuboctahedron]", "Mg4": "4 In (2 at 3.12 and 2 at 3.18 Å) and 8 Mg (1 at 3.13, 4 at 3.16 and 3 at 3.19 Å) [cuboctahedron]", "In1": "12 Mg (4 at 3.12, 4 at 3.16 and 4 at 3.22 Å) [cuboctahedron]", "In2": "10 Mg at 3.08 to 3.21 Å and 2 In at 3.34 Å [cuboctahedron]"}, "lowest_mixture_of_other_formulas": [{"formula": "Mg5In2", "space_group": "Ibam", "share_of_atoms": 0.7, "formation_energy_eV_per_atom": -0.119, "structure_is_from": "the Materials Project"}, {"formula": "Mg2In", "space_group": "P-62m", "share_of_atoms": 0.3, "formation_energy_eV_per_atom": -0.13, "structure_is_from": "the Materials Project"}], "energy_above_that_mixture_meV_per_atom": 9}, "structure": {"cell": {"a": 16.075, "b": 4.509, "c": 6.316, "beta": 102.42}, "sites": [["Mg", "2a", 0, 0, 0], ["Mg", "4i", 0.2012, 0, 0.6108], ["Mg", "4i", 0.3966, 0, 0.187], ["Mg", "4i", 0.4043, 0, 0.691], ["In", "2c", 0, 0, 0.5], ["In", "4i", 0.1979, 0, 0.1174]], "relaxed_in": "r²SCAN", "before_relaxation": {"source": "a calculated one from the Alexandria database", "space_group": "C2/m", "cell": {"a": 16.331, "b": 4.524, "c": 6.33, "beta": 101.53}, "sites": [["Mg", "2a", 0, 0, 0], ["Mg", "4i", 0.201, 0, 0.6083], ["Mg", "4i", 0.3977, 0, 0.1898], ["Mg", "4i", 0.4033, 0, 0.6941], ["In", "2c", 0, 0, 0.5], ["In", "4i", 0.1973, 0, 0.1146]]}}, "notes_on_the_results": {"notes": ["The relaxed crystal is itself among the listed phases, one from Alexandria.", "No moments survive from a start with parallel spins."]}, "run_times": {"relaxation_and_ground_state": ["The learned potential PET-MAD, first guess at the structure, which DFT may not use (10 atoms): 11 s on 4 vCPUs (AMD EPYC).", "r²SCAN single point, 2 runs (10 atoms): 9 s (196 k-points, light settings) and 16 s (48 k-points, spin-polarised) on 4 vCPUs (AMD EPYC).", "r²SCAN single point, 2 runs (10 atoms): 8 s (392 k-points) and 9 s (196 k-points, spin-polarised, light settings) on 16 vCPUs (AMD EPYC).", "r²SCAN relaxation, 2 runs (10 atoms, 5 steps): 9 s (196 k-points) and 19 s (392 k-points) on 16 vCPUs (AMD EPYC).", "r²SCAN single point with band energies (10 atoms, 200 k-points, bands at 338 k-points): 12 s on 16 vCPUs (AMD EPYC).", "Together these used 18 vCPU-minutes."]}}